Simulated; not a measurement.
{"what": "The least recoil energy that knocks Cl off a surface, as in sputtering and in the ion step of plasma atomic layer etching", "surface": "hydroxylated monoclinic HfO₂(-111), with 2.3 terminal OH and 2.3 bridging OH per nm², then modified (OH replaced by Cl: 1 in the cell, or 0.8 per nm²)", "kick": "It's given to the Cl atom, along the outward normal.", "series": "Other records change the material, its ending, the modifier, its coverage, the kicked atoms or the angle.", "method": "Born–Oppenheimer molecular dynamics in plane-wave PAW DFT, with r²SCAN in VASP, a cutoff of 400 eV and no dipole correction. It has Γ alone, Gaussian smearing of 0.08 eV, whose free energy it follows, and the PAW files Cl, H, Hf_pv and O.", "search": "The kicked atoms are given one common velocity, and the rest start still, at 0 K. Velocity Verlet moves them on VASP's forces, with no thermostat and a time step that keeps each move under about 0.1 Å. As bonds stretch, the electrons are solved again from spin-polarised starts, and a lower state is taken. A trial near the threshold then goes back to about where that state became the lower. The energy that it still gains is added to the outward motion of the kicked atoms and their ligands. A trial ends once the leading atom has turned back, or has come clear, with whatever it carries, by 2.5 Å more than the covalent radii's sum and at least 4 Å, or by 0.8 Å less once it's over the whole slab and pulled by under 0.2 eV/Å. One that does neither in 1.6 ps or 700 steps, or that nears the slab's next image, counts as not leaving. One that is clear counts as leaving if it has energy to spare. That is its kinetic energy along the normal, less the binding that remains and the numerical drift of the total energy, of which a hot molecule, or one with atoms that weren't kicked, is charged only its rise's share. The binding comes from the slab and the fragment calculated apart, each neutral and as it stands. Kicks are tried until one that takes it off and one that doesn't lie within 6%. That assumes that a stronger kick never does less, which can fail where the atom runs into others or can take them with it. Where that seemed likely, a weaker kick was tried too.", "limits": "This is one site and one direction, and counts only the first flight. What leaves is taken to be neutral, and the electrons stay in their lowest state that was found. Their total spin is free to change, which a real flight may be too quick for, and would then cost more. There are no vibrations, which would spread the threshold, and no spin–orbit coupling, which would lower it for a heavy open-shell atom. It isn't the ion energy at which sputtering begins, since an ion passes on only part of its energy, and that has to be turned outwards.", "check_against_measurements": "Three thresholds in r²SCAN were checked against electron-beam damage. A threshold's largest part is the energy to free an atom, which was checked by 24 elements' cohesive energies, without zero-point or spin–orbit terms. In r²SCAN those are a mean of 0.36 eV (6%) off, and the differences between elements 0.51 eV (25%), of which 94% have the right sign. The three thresholds meet the marks that were set beforehand, and those differences miss theirs, of 20%. Neither check has a surface of this sort, so it's unchecked.", "slab": "Hf₃₆ClH₁₁O₇₇, over 131 Å². The slab was cut from the bulk crystal, with 3 trilayers, of which the lowest is held. Water was split on it, at places that were sought with the learned potential PET-MAD and ranked in r²SCAN+rVV10. Its back has the same ending, which is held too. Of the surface before its modification: A terminal OH can lean over to bridge two Hf at almost no change of energy, so an adsorbate can move it. On the like face of ZrO₂ every OH is bridging. The modified layer is the lowest, in r²SCAN+rVV10 in our DFT code, of those that learned potentials proposed after 4,982 trial structures. A plasma leaves a layer that is less ordered, and often thicker. Its lattice is r²SCAN+rVV10's, from our DFT code. Its free atoms were relaxed in r²SCAN in VASP, to a largest force of 0.04 eV/Å.", "threshold_in_r²SCAN": {"eV": 6.1, "between_eV": [5.928, 6.254], "found": "where the spare energy vanishes, by interpolation", "the_Cl_leaves_just_above_it_as": "Cl", "ratio_to_the_frozen_removal_energy": 1.11}, "doubts": ["Some of these results are doubtful; see the notes after them."], "the_kicked_atoms": {"about": "In r²SCAN, before the kick. Bonds are judged by distance, up to 1.25 times the covalent radii's sum, but none is counted between a compound's cations, and only one for an H on a non-metal. Bader's charges scatter by about 0.1 e between like atoms.", "kicked_mass_Da": 35.5, "depth_of_the_Cl_under_the_highest_atom_Å": 0.0, "bonds_to_the_rest_Å": {"Cl–Hf": [2.57, 3.25, 3.46]}, "Bader_charges_e": {"the_kicked_Cl": -0.74, "mean_of_the_atoms_that_hold_it": {"Hf": 2.63}}, "the_slab's_gap_on_these_k_points_eV": 4.82}, "frozen_removal_energy": {"about": "The energy to take the kicked atoms far away with every atom frozen, theirs and the slab's, as single points on the r²SCAN structure. The slab and the free atoms are each neutral, and each the lowest that a few starting spins led to. The other methods start from r²SCAN's electronic states, and only rVV10 has long-range dispersion. Nothing relaxes, so it's more than a desorption energy.", "eV": {"r²SCAN": 5.51, "r²SCAN+rVV10": 5.63, "PBEsol": 5.58, "RPBE": 5.03, "HSE06": 5.41}, "the_methods": "agree that it costs energy", "spread_eV": 0.61, "spread_%_of_r²SCAN's": 11.0, "moments_in_r²SCAN_μB": {"free Cl": 1, "the slab that is left": 1.0}}, "trials_in_r²SCAN": [{"kick_eV": 5.928, "outcome": "Cl comes clear, but would fall back", "after_fs": 60, "steps_calculated": 40, "highest_rise_Å": 2.82, "kinetic_energy_along_the_normal_eV": 2.88, "binding_that_remains_eV": 2.99, "spare_eV": -0.17, "drift_of_the_total_energy_%_of_the_kick": 1.0}, {"kick_eV": 6.254, "outcome": "Cl leaves", "after_fs": 58, "steps_calculated": 39, "highest_rise_Å": 2.86, "kinetic_energy_along_the_normal_eV": 3.18, "binding_that_remains_eV": 2.97, "spare_eV": 0.15, "drift_of_the_total_energy_%_of_the_kick": 1.0}, {"kick_eV": 6.601, "outcome": "Cl leaves", "after_fs": 55, "steps_calculated": 37, "highest_rise_Å": 2.82, "kinetic_energy_along_the_normal_eV": 3.54, "binding_that_remains_eV": 2.99, "spare_eV": 0.49, "drift_of_the_total_energy_%_of_the_kick": 1.0}, {"kick_eV": 8.008, "outcome": "Cl leaves", "after_fs": 50, "steps_calculated": 34, "highest_rise_Å": 2.89, "kinetic_energy_along_the_normal_eV": 4.87, "binding_that_remains_eV": 2.94, "spare_eV": 1.86, "drift_of_the_total_energy_%_of_the_kick": 0.8}], "the_slowest_flight_that_left": {"about": "In r²SCAN, after the kick of 6.254 eV. The rise, the kinetic energy and the pull are along the normal, for the centre of mass of the kicked atoms with any ligands that hung on them, less any that have broken away. Their moment is that within the PAW spheres, which hold only part of it.", "columns": ["fs", "rise_Å", "kinetic_energy_eV", "the_cell's_potential_energy_eV", "pull_back_eV_per_Å", "moment_μB"], "rows": [[8.8, 0.51, 5.75, 0.5, 1.51, 0.0], [19.3, 1.07, 4.88, 1.31, 1.46, 0.0], [28.3, 1.52, 4.29, 1.85, 1.17, 0.0], [38.8, 2.01, 3.79, 2.3, 0.87, 0.0], [50.8, 2.54, 3.38, 2.68, 0.69, 0.0]], "hardest_pull_eV_per_Å": 1.59, "at_a_rise_of_Å": 0.75, "as_Cl_comes_clear": {"angle_from_the_normal_deg": 1, "kinetic_energy_of_its_sideways_motion_eV": 0.0, "kinetic_energy_of_the_slab_eV": 0.23, "largest_move_of_an_atom_of_the_slab_Å": 0.39}}, "least_energy_of_a_particle_that_could_give_the_kick": {"about": "By the kinematics of one elastic head-on collision, from the r²SCAN threshold. They hold only for one direct hit from behind the atom, as by an electron that has crossed a thin foil, and aren't thresholds for a plasma's ions.", "an_ion_eV": {"He": 16.7, "Ne": 6.6, "Ar": 6.13, "Kr": 7.3, "Xe": 9.12}, "an_electron_keV": 90.6}, "tests_of_the_method": {"The frozen removal energy in r²SCAN on a shifted 2×2 mesh": {"eV": 5.52, "difference_eV": 0.01, "difference_%": 0.3}}, "structure": {"about": "In Å, with atoms counted from 0.", "cell": [[11.87, 0.0, 0.0], [-4.945, 11.033, 0.0], [0.0, 0.0, 25.0]], "symbols": ["H", "H", "H", "O", "O", "O", "H", "H", "H", "O", "O", "O", "O", "O", "O", "O", "O", "O", "Hf", "Hf", "Hf", "O", "O", "O", "Hf", "Hf", "Hf", "Hf", "Hf", "Hf", "O", "O", "O", "Hf", "Hf", "Hf", "O", "O", "O", "O", "O", "O", "O", "O", "O", "O", "O", "O", "O", "O", "O", "O", "O", "O", "Hf", "Hf", "Hf", "Hf", "Hf", "Hf", "O", "O", "O", "Hf", "Hf", "Hf", "O", "O", "O", "Hf", "Hf", "Hf", "O", "O", "O", "O", "O", "O", "O", "O", "O", "O", "O", "O", "O", "O", "O", "O", "O", "O", "Hf", "Hf", "Hf", "O", "O", "O", "Hf", "Hf", "Hf", "Hf", "Hf", "Hf", "O", "O", "O", "Hf", "Hf", "Hf", "O", "O", "O", "O", "O", "O", "O", "O", "O", "O", "O", "H", "H", "H", "H", "Cl", "H"], "positions": [[0.148, 4.439, 2.0], [6.411, 8.122, 2.001], [5.751, 0.775, 2.004], [0.933, 4.409, 2.553], [7.196, 8.091, 2.554], [6.536, 0.742, 2.556], [1.708, 5.995, 2.787], [-3.897, 9.674, 2.787], [7.313, 2.317, 2.789], [2.221, 6.74, 3.193], [-3.384, 10.418, 3.194], [7.827, 3.063, 3.194], [-0.62, 7.793, 3.717], [10.59, 0.437, 3.717], [4.985, 4.115, 3.717], [4.84, 7.878, 3.891], [4.18, 0.523, 3.891], [-1.425, 4.201, 3.891], [9.5, 2.307, 4.263], [-1.71, 9.662, 4.263], [3.895, 5.984, 4.263], [2.403, 9.348, 4.307], [8.008, 5.67, 4.308], [1.743, 1.992, 4.309], [-1.849, 6.241, 4.467], [4.416, 9.918, 4.467], [3.756, 2.563, 4.468], [0.655, 3.841, 4.484], [6.92, 7.519, 4.484], [6.26, 0.164, 4.485], [-2.957, 8.05, 4.527], [8.253, 0.694, 4.528], [2.648, 4.372, 4.528], [1.168, 7.764, 4.787], [0.508, 0.409, 4.787], [6.774, 4.087, 4.787], [0.213, 5.793, 5.187], [6.478, 9.47, 5.187], [5.817, 2.116, 5.188], [-0.556, 2.245, 5.378], [5.71, 5.923, 5.378], [0.104, 9.6, 5.378], [2.897, 6.879, 5.728], [-2.708, 10.556, 5.728], [8.502, 3.201, 5.728], [-1.888, 6.475, 6.431], [4.381, 10.157, 6.428], [3.714, 2.799, 6.42], [6.625, 0.167, 6.793], [7.291, 7.527, 6.81], [1.018, 3.855, 6.794], [0.862, 7.662, 6.943], [6.469, 3.986, 6.948], [0.195, 0.301, 6.938], [-0.105, 5.664, 7.274], [5.498, 1.977, 7.267], [6.161, 9.336, 7.283], [5.985, 5.987, 7.595], [-0.283, 2.304, 7.549], [0.371, 9.66, 7.582], [4.215, 0.404, 7.49], [4.877, 7.769, 7.489], [-1.391, 4.09, 7.509], [-2.688, 10.864, 7.732], [2.92, 7.201, 7.735], [8.517, 3.52, 7.746], [9.639, 1.682, 7.739], [-1.58, 9.026, 7.727], [4.034, 5.356, 7.736], [-2.849, 7.466, 8.002], [8.365, 0.117, 7.977], [2.758, 3.798, 7.976], [8.02, 5.488, 8.34], [2.408, 9.178, 8.323], [1.742, 1.811, 8.304], [1.643, 5.657, 8.539], [7.239, 1.963, 8.519], [-3.97, 9.328, 8.55], [-1.083, 6.548, 8.85], [5.169, 10.234, 8.854], [4.477, 2.841, 8.819], [6.03, 6.45, 9.609], [0.403, 10.07, 9.608], [-0.229, 2.748, 9.579], [-2.309, 10.941, 9.82], [8.892, 3.562, 9.873], [3.315, 7.281, 9.822], [-3.202, 7.358, 10.085], [3.072, 11.068, 10.067], [2.406, 3.685, 10.059], [2.142, 9.103, 10.44], [7.749, 5.41, 10.469], [1.515, 1.726, 10.423], [0.203, 5.105, 11.222], [6.401, 8.813, 11.205], [5.723, 1.42, 11.16], [-3.538, 9.375, 10.738], [7.633, 2.014, 10.7], [2.116, 5.715, 10.72], [-1.041, 6.866, 10.78], [5.199, 10.587, 10.786], [4.537, 3.187, 10.742], [0.938, 7.485, 10.72], [6.491, 3.799, 10.538], [0.251, 0.147, 10.701], [-1.261, 3.48, 11.108], [-0.709, 10.813, 11.184], [4.924, 7.172, 11.182], [-1.473, 8.802, 11.179], [4.135, 5.126, 11.173], [9.699, 1.528, 11.274], [-2.277, 5.349, 11.462], [3.931, 9.109, 11.503], [3.268, 1.713, 11.506], [6.623, 6.201, 12.124], [1.032, 9.898, 12.142], [0.401, 2.522, 12.122], [9.238, 10.41, 12.419], [3.024, 6.749, 12.425], [2.576, 7.493, 12.851], [1.524, 10.468, 12.746], [0.904, 3.096, 12.714], [8.787, 11.15, 12.846], [8.007, 3.079, 13.014], [6.571, 5.569, 12.855]], "held_atoms": [0, 1, 2, 3, 4, 5, 6, 7, 8, 9, 10, 11, 12, 13, 14, 15, 16, 17, 18, 19, 20, 21, 22, 23, 24, 25, 26, 27, 28, 29, 30, 31, 32, 33, 34, 35, 36, 37, 38, 39, 40, 41, 42, 43, 44], "kicked_atoms": [123], "direction_of_the_kick": [0, 0, 1], "moves_of_over_0.2_Å_by_the_end_of_the_trial_at_6.254_eV": {"O 103": [0.06, -0.02, 0.37], "O 110": [-0.19, 0.13, 0.26], "H 121": [-0.12, -0.31, 0.21], "Cl 123": [-0.02, -0.04, 2.86], "H 124": [0.19, 0.27, 0.13]}}, "notes_on_the_results": {"doubts": ["At 6.254 eV, Cl came clear with no moment, though it has an odd number of electrons when neutral. So it's probably an ion there, and the binding that remains, 2.97 eV (48% of the kick), includes the cost of making it neutral. As an ion, it may leave after a weaker kick."]}, "run_times": ["r²SCAN relaxation in VASP (125 atoms): 822 s on 32 vCPUs (AMD EPYC).", "single point in VASP (r²SCAN), 8 runs (124 to 125 atoms): 206 to 1,323 s each on 32 vCPUs (AMD EPYC, Intel Xeon).", "single points of a free atom or molecule in VASP, in several spin states (r²SCAN) (1 atoms): 31 s on 16 vCPUs (AMD EPYC).", "a leg of a r²SCAN trajectory in VASP, 4 runs (125 atoms): 3,047 to 4,520 s each on 32 vCPUs (AMD EPYC, Intel Xeon).", "single points in VASP (r²SCAN, r²SCAN+rVV10, PBEsol, RPBE), 2 runs (124 to 125 atoms): 290 to 583 s each on 32 vCPUs (AMD EPYC).", "single points of a free atom or molecule in VASP, in several spin states (r²SCAN, r²SCAN+rVV10, PBEsol, RPBE) (1 atoms): 41 s on 16 vCPUs (AMD EPYC).", "r²SCAN single point in VASP, with Bader's charges by critic2 (125 atoms): 164 s on 32 vCPUs (AMD EPYC).", "single points in VASP (r²SCAN, HSE06), 2 runs (124 to 125 atoms): 808 to 1,726 s each on 32 vCPUs (AMD EPYC, Intel Xeon).", "single points of a free atom or molecule in VASP, in several spin states (r²SCAN, HSE06) (1 atoms): 42 s on 16 vCPUs (Intel Xeon)."]}